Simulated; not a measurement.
{"formula": "CsInSnBr6", "space_group": "P312", "property": "electric field gradients and quadrupole couplings", "method": {"name": "r²SCAN+rVV10", "program": "dft", "known_error": "In our tests on 74 crystals, 83 quadrupole couplings of various elements lay typically 10% from the measured ones, and within 25% four times in five, though small ones can be far off."}, "notes": ["The gradients are for atoms at rest. Vzz is the tensor's principal value of largest size. A coupling is the size of eQVzz/h, for the isotope's tabulated quadrupole moment Q (Stone, IAEA, INDC(NDS)-0833, 2021).", "Spin–orbit coupling is left out, which can move the gradients at and beside In and Sn. In our tests it moved some heavy elements' by next to nothing, and Bi's in Bi₂Se₃ by over half.", "The remaining notes are on the crystal's structure and ground state.", "The gap of a halide in r²SCAN+rVV10 is typically 25 to 35% too narrow, by our tests."], "caution": "Some of these results are doubtful; see the notes after them.", "structure": {"cell": {"a": 7.374, "c": 7.767}, "sites": [["Cs", "1a", 0, 0, 0], ["In", "1d", "1/3", "2/3", 0.5], ["Sn", "1f", "2/3", "1/3", 0.5], ["Br", "6l", 0.0291, 0.3828, 0.2949]], "relaxed_in": "r²SCAN+rVV10", "starting_structure": "a calculated one from the Alexandria database"}, "values": {"sites": {"Cs": {"Vzz_1e21_V_per_m2": -3.84, "asymmetry": 0.0, "isotope": "133Cs", "quadrupole_coupling_size_MHz": 0.318, "highest_NQR_line_MHz": 0.068}, "In": {"Vzz_1e21_V_per_m2": -0.61, "asymmetry": 0.0, "isotope": "115In", "quadrupole_coupling_size_MHz": 11.4, "highest_NQR_line_MHz": 1.91}, "Sn": {"Vzz_1e21_V_per_m2": 1.33, "asymmetry": 0.0}, "Br": {"Vzz_1e21_V_per_m2": 20.9, "asymmetry": 0.89, "Vzz_axis": "towards a neighbouring In", "isotope": "79Br", "quadrupole_coupling_size_MHz": 156, "highest_NQR_line_MHz": 87.9}}}, "ground_state": {"method": "r²SCAN+rVV10", "program": "dft", "energy_above_hull_meV_per_atom": 70, "magnetic_order": "none"}, "notes_on_the_results": {"notes": ["By Löwdin's projections, Br's p orbital along the axis of Vzz holds 1.66 electrons, and the two across it 1.85 each on average. These counts move charge from anions to cations, so they compare only between sites with like neighbours, and to about 0.03 electron. In our tests an imbalance of under 0.2 electron followed the gradient poorly.", "Where the asymmetry is near 1, Vzz's sign and axis say little."]}, "run_times": {"this_property": ["r²SCAN+rVV10 single point with electric field gradients (9 atoms, 5×5×5 k-mesh): 34 s on 4 vCPUs (Intel Xeon).", "r²SCAN+rVV10 single point (9 atoms, 5×5×5 k-mesh): 36 s on 4 vCPUs (Intel Xeon).", "Together these used 4.7 vCPU-minutes."]}}